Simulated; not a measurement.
{"formula": "Hf3Au4", "space_group": "I4/mmm", "property": "orbital make-up of the electronic states", "method": {"name": "r²SCAN, with Löwdin's projections of the states", "program": "our DFT code", "known_error": "In our tests on 61 crystals, our DFT code and VASP agreed within 0.05 eV on a centre and 1 point on a share nine times in ten, but another choice of orbitals often changes a share by 10 to 60% of itself, and typically moves a centre by 0.1 eV, or by 0.3 for an early metal's d and 0.7 for a metal's p."}, "notes": ["Our DFT code projects the states on free atoms' orbitals, made orthogonal by Löwdin's method, and our own script averages over energy, so counts and shares are approximate.", "A shell's centre is the mean energy of the middle 80% of its filled states, over all its element's atoms, and its marks are the means around their 10% and 90% points. Its count includes its share of the bonds, so a formally empty shell has one too.", "Energies are from the Fermi level, and states are counted down to −12 eV, or −17 for Hf 5d. A shell may have gaps between its marks, so its centre is a mean and needn't be a level. Weight in a distant band can pull a mark far out, and the centre too.", "Densities of states are of both spins, and are converged to about 5%, except beside narrow peaks and in dips. Those at the Fermi level are averaged over about 0.1 eV, so beside a steep edge they take in its tail.", "The rest of the states lies in shells that aren't named, such as most elements' outer s, or in no orbital, as between the atoms. Most metals' empty p shells aren't projected on, so their neighbours' counts and shares take in part of that weight.", "These states are calculated without spin–orbit coupling, which would split Au 5d and Hf 5d."], "values": {"filled_shells": {"Hf 5d": {"electrons_per_atom": 3.1, "centre_eV": -2.49, "lower_mark_eV": -6.4, "upper_mark_eV": -0.5}, "Au 5d": {"electrons_per_atom": 9.5, "centre_eV": -5.39, "lower_mark_eV": -6.8, "upper_mark_eV": -3.9}}, "states_at_the_fermi_level_per_eV_per_atom": 0.35, "mean_states_per_eV_per_atom_in_ranges_from_the_fermi_level": {"−1.5 to 0 eV": 0.56, "−0.3 to 0 eV": 0.42, "0 to 0.3 eV": 0.31, "0 to 1.5 eV": 0.49}, "shares_at_the_fermi_level_percent": {"Hf 5d": 63, "Au 5d": 8, "the rest": 29}, "states_at_the_fermi_level_per_eV_per_atom_of_its_element": {"Hf 5d": 0.51, "Au 5d": 0.048}}, "structure": {"cell": {"a": 3.512, "c": 21.419}, "sites": [["Hf", "2a", 0, 0, 0], ["Hf", "4e", 0, 0, 0.2934], ["Au", "4e", 0, 0, 0.1394], ["Au", "4e", 0, 0, 0.4322]], "relaxed_in": "r²SCAN", "starting_structure": "a calculated one from the Open Quantum Materials Database"}, "ground_state": {"method": "r²SCAN", "program": "our DFT code", "energy_above_hull_meV_per_atom": 0, "magnetic_order": "none"}, "notes_on_the_results": {"notes": ["Within 1.5 eV of the Fermi level the density of states, per eV and atom and averaged over about 0.1 eV, is highest (1.01) at the upper end of that range. Within 1.5 eV of the Fermi level it is lowest (0.20) at +0.55 eV."]}, "run_times": {"this_property": ["Our DFT code, r²SCAN single point with density of states (7 atoms, 10×10×10 k-mesh, 19×19×19 k-mesh for the density of states): 99 s on 16 vCPUs (AMD EPYC)."]}}